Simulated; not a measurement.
{"formula": "RbPaAs2O6", "space_group": "R-3", "property": "spin–orbit splittings at the band edges", "method": {"name": "r²SCAN with spin–orbit coupling", "program": "dft", "known_error": "In our tests on 11 semiconductors with no atom heavier than tellurium, r²SCAN's split-off energies were typically 5% under the measured ones (in Carrier and Wei, arXiv:cond-mat/0403409), while its gaps are usually too narrow, and its spin splittings have had only one test against measurement (Sakano et al., arXiv:1205.3005)."}, "notes": ["The bands, and so the gap, were made self-consistent with spin–orbit coupling, with no atom moved.", "The crystal has an inversion, which with time reversal keeps every level twofold, so no band's spins are split.", "Coordinates of k are in the reciprocal axes of the conventional cell.", "The remaining notes are on the crystal's structure and ground state.", "Few compounds of Pa have been made, so a missing competing phase is likelier than usual.", "Where empty 5f levels set the gap, that in r²SCAN can be far narrower than a hybrid functional's, and we haven't tested it against measurement.", "With spin–orbit coupling a gap in r²SCAN is usually too narrow, so it needn't be nearer the real one than the gap without."], "structure": {"cell": {"a": 5.551, "c": 20.297}, "sites": [["Rb", "3a", 0, 0, 0], ["Pa", "3b", 0, 0, 0.5], ["As", "6c", 0, 0, 0.2668], ["O", "18f", 0.0225, 0.4192, 0.8948]], "relaxed_in": "r²SCAN", "starting_structure": "a calculated one from the Alexandria database"}, "values": {"r²SCAN_gap_without_the_coupling_eV": 2.97, "r²SCAN_gap_with_the_coupling_eV": 2.84, "valence_top_at": "zone-boundary point k = (0, 0.5, 1)", "conduction_bottom_at": "zone-boundary point k = (0.5, 0, 0.5)", "valence_spin_splitting_meV": 0, "valence_spin_splitting_coefficient_α_eV_Å": 0, "conduction_spin_splitting_meV": 0, "conduction_spin_splitting_coefficient_α_eV_Å": 0}, "ground_state": {"method": "r²SCAN", "program": "dft", "energy_above_hull_meV_per_atom": 7, "magnetic_order": "none"}, "notes_on_the_results": {"notes": ["Without the coupling, neither edge is a threefold level that lies clear of the other bands, so no split-off energy is given."]}, "run_times": {"this_property": ["r²SCAN+SOC single point with band energies (10 atoms, 4×4×4 k-mesh, with a search for the band edges over many further k-points): 8 s on 16 vCPUs (Intel Xeon)."]}}